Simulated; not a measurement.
{"formula": "Rb2BaPa2O7", "space_group": "I4/mmm", "property": "band gap", "method": {"name": "HSE06, without phonons or spin–orbit coupling, but for the values that name the coupling", "program": "dft", "known_error": "In our three tests on gaps that end in an empty f level, HSE06 without spin–orbit coupling lay 0 to 1.1 eV above the measured optical gap."}, "notes": ["The change that spin–orbit coupling makes to the gap is from HSE06 made self-consistent with it.", "Coordinates of k are in the reciprocal axes of the conventional cell.", "The remaining notes are on the crystal's structure and ground state.", "Few compounds of Pa have been made, so a missing competing phase is likelier than usual."], "structure": {"cell": {"a": 4.419, "c": 23.03}, "sites": [["Rb", "4e", 0, 0, 0.1938], ["Ba", "2a", 0, 0, 0], ["Pa", "4e", 0, 0, 0.4035], ["O", "2b", 0, 0, 0.5], ["O", "4e", 0, 0, 0.3162], ["O", "8g", 0, 0.5, 0.0858]], "relaxed_in": "r²SCAN", "starting_structure": "a calculated one from the Alexandria database"}, "values": {"band_gap_eV": 4.98, "gap_type": "direct", "valence_top_at": "zone-boundary point k = (0, 0, 1)", "conduction_bottom_at": "zone-boundary point k = (0, 0, 1)", "least_direct_gap_eV": 4.98, "band_gap_with_spin_orbit_eV": 4.54, "least_direct_gap_with_spin_orbit_eV": 4.54}, "ground_state": {"method": "r²SCAN", "program": "dft", "energy_above_hull_meV_per_atom": 0, "band_gap_eV": 3.48, "band_gap_with_spin_orbit_eV": 3.03, "magnetic_order": "none"}, "notes_on_the_results": {"notes": ["The conduction bands are as low at Γ, to within 0.01 eV."]}, "run_times": {"this_property": ["HSE06 single point with band energies, 2 runs (12 atoms, 25 k-points): 30 s (bands at 2 k-points) and 50 s (bands at 4 k-points) on 16 vCPUs.", "HSE06+SOC single point with band energies (12 atoms, 25 k-points, bands at 2 k-points): 3.6 min on 16 vCPUs (Intel Xeon).", "Together these used 80 vCPU-minutes."]}}